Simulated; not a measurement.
{"formula": "K3DyV2O8", "space_group": "P-3m1", "property": "orbital make-up of the electronic states", "method": {"name": "r²SCAN, with Löwdin's projections of the states", "program": "our DFT code", "known_error": "In our tests on 61 crystals, our DFT code and VASP agreed within 0.05 eV on a centre and 1 point on a share nine times in ten, but another choice of orbitals often changes a share by 10 to 60% of itself, and typically moves a centre by 0.1 eV, or by 0.3 for an early metal's d and 0.7 for a metal's p."}, "notes": ["Our DFT code projects the states on free atoms' orbitals, made orthogonal by Löwdin's method, and our own script averages over energy, so counts and shares are approximate.", "A shell's centre is the mean energy of the middle 80% of its filled states, over all its element's atoms, and its marks are the means around their 10% and 90% points. Its count includes its share of the bonds, so a formally empty shell has one too.", "What a shell has below the lowest energy that is counted, as in the 2s bands of N, O and F, is left out, so its count can be short.", "Energies are from the valence-band top, and states are counted down to −12 eV, or −17 for K 3p. A shell may have gaps between its marks, so its centre is a mean and needn't be a level. Weight in a distant band can pull a mark far out, and the centre too.", "The shares of the highest filled and the lowest empty state are means over any states that are degenerate with them. Those within 0.3 eV can differ, since a flatter band nearby can outweigh that state.", "The rest of the states lies in shells that aren't named, such as most elements' outer s, or in no orbital, as between the atoms. Most metals' empty p shells aren't projected on, so their neighbours' counts and shares take in part of that weight.", "The d shell of Dy is wide enough to take in part of the neighbours' states, so its weight in the filled states can be too high.", "The remaining notes are on the crystal's structure and ground state.", "Dy is calculated as trivalent, with its 4f electrons held in the core, so their moment and levels are left out. Its PAW file is pslibrary's, regenerated with an added f projector that was set by agreement with VASP.", "The gap in r²SCAN is usually too narrow, but the 4f levels that are left out, above all Pr's and Tb's, can really lie inside a wide gap, and make the real one narrower still."], "structure": {"cell": {"a": 5.918, "c": 7.52}, "sites": [["K", "1a", 0, 0, 0], ["K", "2d", "1/3", "2/3", 0.3182], ["Dy", "1b", 0, 0, 0.5], ["V", "2d", "1/3", "2/3", 0.7609], ["O", "2d", "1/3", "2/3", 0.9796], ["O", "6i", 0.1751, 0.8249, 0.679]], "relaxed_in": "r²SCAN", "starting_structure": "a calculated one from the Open Quantum Materials Database"}, "values": {"filled_shells": {"K 3p": {"electrons_per_atom": 6.0, "centre_eV": -11.41, "lower_mark_eV": -11.5, "upper_mark_eV": -11.3}, "Dy 5d": {"electrons_per_atom": 1.2, "centre_eV": -2.54, "lower_mark_eV": -3.5, "upper_mark_eV": -0.9}, "V 3d": {"electrons_per_atom": 3.0, "centre_eV": -2.75, "lower_mark_eV": -3.4, "upper_mark_eV": -2.1}, "O 2p": {"electrons_per_atom": 4.9, "centre_eV": -1.67, "lower_mark_eV": -3.1, "upper_mark_eV": -0.3}}, "shares_within_0.3_eV_of_the_valence_band_top_percent": {"O 2p": 98, "V 3d": 1, "the rest": 1}, "shares_within_0.3_eV_of_the_conduction_band_bottom_percent": {"V 3d": 65, "O 2p": 18, "Dy 5d": 12, "the rest": 4}, "shares_of_the_highest_filled_state_percent": {"O 2p": 99, "the rest": 1}, "shares_of_the_lowest_empty_state_percent": {"V 3d": 66, "Dy 5d": 16, "O 2p": 14, "the rest": 4}}, "ground_state": {"method": "r²SCAN", "program": "our DFT code", "energy_above_hull_meV_per_atom": 6, "magnetic_order_without_4f_moments": "none"}, "notes_on_the_results": {"notes": ["The highest energy at which K 3p holds most of the states is −11.33 eV, and the next band begins 7.80 eV above that.", "The remaining notes are on the crystal's structure and ground state.", "The crystal lies 6 meV per atom above another structure of this formula, one built by analogy with a form of K₃NdV₂O₈, in space group P2_1/m."]}, "run_times": {"this_property": ["Our DFT code, r²SCAN single point with density of states (14 atoms, 100 k-points, 968-point k-mesh for the density of states): 10 s on 16 vCPUs (AMD EPYC)."]}}